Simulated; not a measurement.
{"formula": "Ca2MnFeO5", "space_group": "Pnma", "property": "lattice thermal conductivity", "of": {"temperature_K": 600}, "method": {"name": "the phonons' Boltzmann equation with three-phonon, four-phonon and isotope scattering but none by spins, and wave-like tunnelling between branches, on forces from r²SCAN+U", "program": "The DFT code, phono3py 4.13 and FourPhonon 1.3, with our own scripts for the force constants", "known_error": "In our test of r²SCAN near 300 K on 7 crystals with such strongly damped phonons, it was typically a factor of 1.4 from the measured value, and mostly too low. None of those was a metal or a magnet, or held hydrogen."}, "notes": ["The crystal is taken as perfectly ordered, and any mixing of its elements on one kind of site, as in a solid solution, would usually lower the conductivity, and greatly if their masses differ widely.", "The conductivity is a mean over directions, for the perfect lattice as it is at 0 K, whether or not that survives to this temperature.", "The force constants were fitted to the forces in 40 randomly displaced supercells, with Born charges found by perturbation theory with PBEsol+U, on the crystal as relaxed in that, with a U of 3.5 eV on Fe and 3.9 eV on Mn.", "The forces are those of the antiferromagnetic state that was calculated, at 0 K. Heat that the spins carry is left out, and so is their scattering of phonons. That scattering would lower the lattice's part, above all where the spins are disordered. In our test at 300 K, MnF₂, MnO and MnTe, and NiO and Fe₂O₃ with a U, came out at 0.7 to 1.4 times their measured conductivities, but Cr₂O₃ at 3.4 times.", "The strongest bonds set the cubic forces' share, which says little of a loosely held atom.", "The carriers' medians are weighted by the heat that each mode carries, and that of the free path needn't be the product of the other two. These medians follow whichever modes still carry the heat, so more scattering can raise them.", "Branches are counted from the lowest at each wavevector.", "The phonons' mesh has 147 wavevectors, and a listed mode's share of the heat is that of all its equivalent wavevectors together. The modes nearest Γ also stand for the longer waves that the mesh misses, so their shares, and those of the lowest frequencies, depend on the mesh.", "Tunnelling between branches is in the conductivity, and is left out of the shares of the heat and of the medians.", "An element's sites are numbered in the order in which the structure lists them.", "The heat capacity and the diffusivity too are the vibrations' alone.", "Wavevectors q are in the reciprocal axes of the conventional cell.", "The remaining notes are on the crystal's structure and ground state.", "In our tests on oxides, the gap in r²SCAN with a U missed measured ones by 0.5 eV on average, and was about as often too wide as too narrow.", "r²SCAN+U can choose the wrong magnetic order, or give one to a crystal that really has none."], "caution": "Some of these results are doubtful; see the notes after them.", "structure": {"cell": {"a": 5.283, "b": 15.433, "c": 5.426}, "sites": [["Ca", "8d", 0.0228, 0.1109, 0.4804], ["Mn", "4a", 0, 0, 0], ["Fe", "4c", 0.0534, 0.25, 0.9404], ["O", "4c", 0.4121, 0.25, 0.8854], ["O", "8d", 0.0288, 0.6425, 0.9319], ["O", "8d", 0.226, 0.5142, 0.2749]], "relaxed_in": "r²SCAN+U (U = 1.7 eV on Mn and 2.5 eV on Fe)", "starting_structure": "a calculated one from the Materials Project"}, "values": {"conductivity_W_per_m_K": 2.5, "conductivity_by_axis_W_per_m_K": {"a": 2.5, "b": 2.4, "c": 2.7}, "isotopically_pure_conductivity_W_per_m_K": 2.6, "conductivity_in_100_nm_grains_W_per_m_K": 2.3, "conductivity_by_axis_within_one_100_nm_grain_W_per_m_K": {"a": 2.3, "b": 2.1, "c": 2.4}, "frequency_below_which_heat_is_carried_in_100_nm_grains_cm-1": {"50%": 80, "90%": 360}, "percent_of_heat_by_the_lowest_three_branches_in_100_nm_grains": 47, "lattice_thermal_diffusivity_mm2_per_s": 0.8, "isochoric_heat_capacity_MJ_per_m3_K": 3.16, "heat_carriers": {"median_free_path_nm": 11, "median_speed_km_per_s": 3.4, "median_lifetime_ps": 2.6, "percent_of_heat_capacity_that_carries_half_the_heat": 0.55}, "frequency_below_which_heat_is_carried_cm-1": {"50%": 72, "90%": 303}, "percent_of_heat_by_frequency_cm-1": {"0 to 50": 33, "50 to 100": 38, "100 to 150": 10, "150 to 200": 5, "200 to 250": 3, "250 to 300": 2, "300 to 350": 2, "350 to 400": 2, "400 to 450": 1, "450 to 500": 1, "over 500": 4}, "percent_of_heat_by_branch": {"1": 16, "2": 22, "3": 15, "4": 8, "5": 8, "6": 2, "7 to 108": 28}, "modes_that_carry_the_most_heat": [{"branch": 2, "at": "q = (0, 1/3, 0)", "equivalent_wavevectors": 2, "frequency_cm-1": 29, "speed_km_per_s": 4.0, "lifetime_ps": 22, "percent_of_heat": 4.6}, {"branch": 2, "at": "q = (0, 0, 1/7)", "equivalent_wavevectors": 2, "frequency_cm-1": 36, "speed_km_per_s": 4.0, "lifetime_ps": 14, "percent_of_heat": 3.6}, {"branch": 1, "at": "q = (0, 0, 1/7)", "equivalent_wavevectors": 2, "frequency_cm-1": 33, "speed_km_per_s": 3.7, "lifetime_ps": 14, "percent_of_heat": 3.1}, {"branch": 1, "at": "q = (0, 1/3, 0)", "equivalent_wavevectors": 2, "frequency_cm-1": 29, "speed_km_per_s": 4.0, "lifetime_ps": 15, "percent_of_heat": 3.0}, {"branch": 5, "at": "q = (0, 1/3, 1/7)", "equivalent_wavevectors": 4, "frequency_cm-1": 83, "speed_km_per_s": 6.6, "lifetime_ps": 2.6, "percent_of_heat": 3.0}, {"branch": 3, "at": "q = (0, 1/3, 0)", "equivalent_wavevectors": 2, "frequency_cm-1": 49, "speed_km_per_s": 6.6, "lifetime_ps": 5.2, "percent_of_heat": 2.9}, {"branch": 2, "at": "q = (1/7, 1/3, 0)", "equivalent_wavevectors": 4, "frequency_cm-1": 45, "speed_km_per_s": 3.9, "lifetime_ps": 7.2, "percent_of_heat": 2.8}, {"branch": 3, "at": "q = (0, 0, 1/7)", "equivalent_wavevectors": 2, "frequency_cm-1": 59, "speed_km_per_s": 5.9, "lifetime_ps": 5.1, "percent_of_heat": 2.8}], "heat_capacity_weighted_anharmonic_linewidth_percent_of_frequency": 5.9, "cubic_forces_at_classical_thermal_displacements_percent_of_harmonic": 25, "four_phonon_percent_of_heat_carrying_phonons_scattering": 12, "tunnelling_percent_of_conductivity": 37}, "ground_state": {"method": "r²SCAN+U", "program": "dft", "energy_above_hull_meV_per_atom": 6, "magnetic_order": "antiferromagnetic"}, "notes_on_the_results": {"notes": ["The conductivity would be 9% higher without four-phonon scattering, and unchanged in the relaxation-time approximation.", "Our own correction for the longest sound waves, which phono3py's mesh samples poorly, gives 11% of the conductivity.", "The grains' walls are taken to scatter every phonon. The conductivity in grains includes 0.94 W/(m K) of tunnelling, which was calculated again with the walls' scattering added to the modes' widths. The values by axis within one grain include tunnelling.", "Tunnelling isn't calculated again for the mean values without four-phonon scattering and with one isotope of each element, but is held at 0.94 W/(m K).", "By the fitted force constants, the lowest optical mode at Γ is 75 cm⁻¹, moving the atoms mostly along a, with 42% of its kinetic energy on Ca, 33% on Mn and 25% on O (19% on O3); and the lowest mode of the waves that double the cell, at q = (0, 1/2, 0), is 44 cm⁻¹, moving the atoms mostly along a, with 31% of its kinetic energy on Ca, 28% on O (13% on O3 and 11% on O2), 22% on Mn and 18% on Fe. A mode can be low because its atoms are heavy, so these shares needn't show which atom is held most loosely.", "At 600 K its phonons are strongly damped. Heat then also shifts their frequencies, which is left out, and can change the value by a third or more.", "A separate calculation of its harmonic spectrum, by frozen waves, found no imaginary mode at its own wavevectors."]}, "run_times": {"this_property": ["Drawing of randomly displaced supercells: 3 s on 4 vCPUs (AMD EPYC).", "r²SCAN+U single point, 44 runs (spin-polarised): from 55 s (144 atoms, 3 k-points) to 6.8 min (180 atoms, 10 k-points) on 16 vCPUs (AMD EPYC), summing to 91 min.", "PBEsol+U single point, 2 runs (36 atoms, 18 k-points, spin-polarised): 29 to 35 s each on 4 vCPUs (AMD EPYC).", "PBEsol+U single point (36 atoms, 100 k-points, spin-polarised): 38 s on 16 vCPUs (AMD EPYC).", "PBEsol+U search for the lowest filling of the orbitals (36 atoms, 9 k-points, spin-polarised, light settings): 28 s on 4 vCPUs (AMD EPYC).", "PBEsol+U relaxation (36 atoms, 18 k-points, spin-polarised, 6 steps): 29 s on 16 vCPUs (AMD EPYC).", "PBEsol+U single point with band energies, 2 runs (36 atoms, 100 k-points, spin-polarised): 41 s (bands at 11 k-points) and 65 s (bands at 64 k-points) on 16 vCPUs (AMD EPYC).", "PBEsol+U DFPT permittivity and Born charges with their ground state (36 atoms, 50 k-points, further k-points of its own for the field's response, spin-polarised): 5.0 min on 16 vCPUs (AMD EPYC).", "phono3py and FourPhonon, phonon Boltzmann transport with three-phonon scattering and randomly sampled four-phonon processes, after a fit of force constants to given forces (36 atoms, 147 three-phonon q-points): 9.4 min on 16 vCPUs (AMD EPYC).", "Together these used 29 vCPU-hours."]}}